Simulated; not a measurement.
{"formula": "TiSi2", "space_group": "Cmcm", "property": "dilute substitutional solute", "of": {"solute": "Y"}, "method": {"name": "r²SCAN supercell, relaxed in a fixed cell and corrected for its strain", "program": "dft", "known_error": "In pure non-magnetic metals, plain r²SCAN missed 22 measured heats of solution by 0.13 eV on average and up to 0.5, 32 changes of volume by 0.6 Å³ and up to 3.8, with transition metals' the worst, and 18 bindings with a vacancy by 0.07 eV and up to 0.2, and all three heats at saturation were 0.3 to 0.7 eV too high; no compound was checked."}, "notes": ["One atom of Y took the place of one of Ti or Si in a supercell of 54 atoms that repeats every 9.3 Å, and the atoms were relaxed in the fixed cell. Each of three unlike sites was calculated.", "No site between the atoms was calculated. Each relaxation kept its starting symmetry, so a lower form with less would have been missed. Zero-point motion and the entropy of vibrations are left out.", "An element's sites are numbered in the order in which the structure lists them."], "caution": "Some of these results are doubtful; see the notes after them.", "values": {"replaces": "Ti", "heat_of_solution_from_its_element_eV": -0.37, "chemical_potential_of_the_replaced_atom_for_that_heat_from_its_element_eV": -1.64, "heat_of_solution_at_saturation_eV": 1.56, "change_of_volume_Å3_per_solute_atom": 14.4}, "structure": {"cell": {"a": 3.526, "b": 13.509, "c": 3.567}, "sites": [["Ti", "4c", 0, 0.1032, 0.25], ["Si", "4c", 0, 0.4417, 0.25], ["Si", "4c", 0, 0.7503, 0.25]], "relaxed_in": "r²SCAN", "starting_structure": "a calculated one from the Materials Project"}, "ground_state": {"method": "r²SCAN", "program": "dft", "energy_above_hull_meV_per_atom": 0, "magnetic_order": "none"}, "notes_on_the_results": {"notes": ["Its heat of solution on Ti is −0.37 eV, counted from hcp Y (space group P6_3/mmc, ferromagnetic in r²SCAN, unlike the real metal; the moments lower it by about 40 meV per atom), so dissolving it gives off heat. That is for the growth of the host that favours the solute most, with a chemical potential, counted from the element at 0 K, of −1.64 eV for Ti, in equilibrium with elemental Si. It would be 2.10 eV on Si1 and 2.70 eV on Si2, in the growth that favours each. At saturation the heat on Ti is 1.56 eV, with chemical potentials, counted from the elements at 0 K, of −1.93 eV for Y and −1.64 eV for Ti, in equilibrium with elemental Si and solid Y₃Si₅ from our own calculations. The higher that is, the less dissolves.", "Relaxing moves the nearest atoms: 10 Si by 0.09 Å outwards on average. By the cell's stress and the host's bulk modulus, each atom of Y would swell the crystal by 14.4 Å³, or 101% of a mean atom's volume. For the fixed cell's strain, 0.08 eV has been taken off its energy there. For so large a misfit, larger cells changed the heats by up to 0.2 eV in our tests. No moment was put on the solute."]}, "run_times": {"this_property": ["Choice of a supercell: 3 s on 16 vCPUs (AMD EPYC).", "r²SCAN single point, 9 runs: from 13 s (6 atoms, 1,800 k-points) to 1.9 min (54 atoms, 200 k-points) on 16 vCPUs, summing to 8.7 min.", "r²SCAN relaxation in a fixed cell, 6 runs (54 atoms, 3×3×3 k-mesh): from 26 s (4 steps) to 45 s (7 steps) on 16 vCPUs (AMD EPYC), summing to 3.3 min.", "Together these used 3.2 vCPU-hours.", "Its runs, timed or not, include those on the perfect crystal, but not any shared ones behind its elements' energies and its competing phases."]}}